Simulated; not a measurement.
{"formula": "Fe3Pd12Cu", "space_group": "P4/mmm", "property": "orbital make-up of the electronic states", "method": {"name": "r²SCAN, with Löwdin's projections of the states", "program": "our DFT code", "known_error": "In our tests on 61 crystals, our DFT code and VASP agreed within 0.05 eV on a centre and 1 point on a share nine times in ten, but another choice of orbitals often changes a share by 10 to 60% of itself, and typically moves a centre by 0.1 eV, or by 0.3 for an early metal's d and 0.7 for a metal's p."}, "notes": ["Our DFT code projects the states on free atoms' orbitals, made orthogonal by Löwdin's method, and our own script averages over energy, so counts and shares are approximate.", "A shell's centre is the mean energy of the middle 80% of its filled states, over all its element's atoms, and its marks are the means around their 10% and 90% points. Its count includes its share of the bonds, so a formally empty shell has one too.", "Energies are from the Fermi level, and states are counted down to −12 eV. A shell may have gaps between its marks, so its centre is a mean and needn't be a level. Weight in a distant band can pull a mark far out, and the centre too.", "Densities of states are of both spins, and are converged to about 5%, except beside narrow peaks and in dips. Those at the Fermi level are averaged over about 0.1 eV, so beside a steep edge they take in its tail.", "The rest of the states lies in shells that aren't named, such as most elements' outer s, or in no orbital, as between the atoms. Most metals' empty p shells aren't projected on, so their neighbours' counts and shares take in part of that weight.", "The remaining notes are on the crystal's structure and ground state.", "r²SCAN puts the magnetic metals Cr, Fe and Co too low in energy beside many of their compounds, so one that has been made can seem unstable, most of all where that element is among its competing phases.", "r²SCAN can give a metal moments that are too large, or that the real one lacks, and can choose the wrong order."], "structure": {"cell": {"a": 3.859, "c": 15.397}, "sites": [["Fe", "1a", 0, 0, 0], ["Fe", "2g", 0, 0, 0.2535], ["Pd", "1c", 0.5, 0.5, 0], ["Pd", "1d", 0.5, 0.5, 0.5], ["Pd", "2h", 0.5, 0.5, 0.2496], ["Pd", "4i", 0, 0.5, 0.125], ["Pd", "4i", 0, 0.5, 0.374], ["Cu", "1b", 0, 0, 0.5]], "relaxed_in": "r²SCAN", "starting_structure": "a calculated one from the Alexandria database"}, "values": {"filled_shells": {"Fe 3d": {"electrons_per_atom": 6.3, "centre_eV": -4.06, "lower_mark_eV": -5.5, "upper_mark_eV": -1.3}, "Pd 4d": {"electrons_per_atom": 9.3, "centre_eV": -2.9, "lower_mark_eV": -5.0, "upper_mark_eV": -0.9}, "Cu 3d": {"electrons_per_atom": 9.8, "centre_eV": -2.11, "lower_mark_eV": -3.7, "upper_mark_eV": -1.0}}, "states_at_the_fermi_level_per_eV_per_atom": 0.7, "mean_states_per_eV_per_atom_in_ranges_from_the_fermi_level": {"−1.5 to 0 eV": 1.26, "−0.3 to 0 eV": 0.79, "0 to 0.3 eV": 0.56, "0 to 1.5 eV": 0.75}, "shares_at_the_fermi_level_percent": {"Pd 4d": 70, "Fe 3d": 12, "Cu 3d": 2, "the rest": 15}, "states_at_the_fermi_level_per_eV_per_atom_of_its_element": {"Fe 3d": 0.45, "Pd 4d": 0.66, "Cu 3d": 0.27}}, "ground_state": {"method": "r²SCAN", "program": "our DFT code", "energy_above_hull_meV_per_atom": 19, "magnetic_order": "ferromagnetic"}, "notes_on_the_results": {"notes": ["Within 1.5 eV of the Fermi level the density of states, per eV and atom and averaged over about 0.1 eV, is highest (2.05) at the lower end of that range. Within 1.5 eV of the Fermi level it is lowest (0.24) at the upper end of that range."]}, "run_times": {"this_property": ["Our DFT code, r²SCAN single point with density of states (16 atoms, 243 k-points, 1,445-point k-mesh for the density of states, spin-polarised): 48 s on 16 vCPUs (AMD EPYC)."]}}